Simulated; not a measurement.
{"formula": "RbLiTcCl6", "space_group": "P-31c", "property": "band gap", "method": {"name": "HSE06, without phonons or spin–orbit coupling", "program": "dft", "known_error": "In our one test on a magnet of a 4d or 5d metal HSE06's gap was about 2 eV wider than the measured one, and in 44 magnetic insulators of 3d metals it missed by 0.7 eV on average."}, "notes": ["Whether the gap is direct is judged in the zone of the magnetic cell, which is twice as large as the crystal's primitive cell and folds its bands.", "Excitations within a partly filled d shell can absorb light far below this gap.", "The remaining notes are on the crystal's structure and ground state.", "r²SCAN+rVV10 can choose the wrong magnetic order, or give one to a crystal that really has none."], "values": {"band_gap_eV": 3.31, "gap_type": "direct", "least_direct_gap_eV": 3.31}, "structure": {"cell": {"a": 6.338, "c": 14.512}, "sites": [["Rb", "2b", 0, 0, 0], ["Li", "2c", "1/3", "2/3", 0.25], ["Tc", "2d", "2/3", "1/3", 0.25], ["Cl", "12i", 0.0195, 0.3733, 0.6558]], "relaxed_in": "r²SCAN+rVV10", "starting_structure": "a calculated one from the Alexandria database"}, "ground_state": {"method": "r²SCAN+rVV10", "program": "dft", "energy_above_hull_meV_per_atom": 57, "band_gap_eV": 2.13, "magnetic_order": "antiferromagnetic"}, "run_times": {"this_property": ["HSE06 single point with band energies (36 atoms, 6 k-points, bands at 8 k-points, spin-polarised): 2.6 min on 32 vCPUs (Intel Xeon)."]}}